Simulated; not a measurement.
{"formula": "MgTe", "space_group": "P6_3mc", "property": "point defect", "of": {"defect": "Al on Mg's site"}, "method": {"name": "r²SCAN+rVV10 supercell at one k-point, searched from several starting structures in PBEsol, corrected for its size, and set against HSE06's band edges", "program": "VASP 6.6.1, with our DFT code for the band edges and the permittivity, and pydefect 0.10.1 for the correction", "known_error": "Twenty donors' levels were 0.15 eV from measured ones on average, but the seven deeper than 0.1 eV were 0.4 off and the worst 1.4; formation energies were 0.5 eV off for Schottky and Frenkel pairs, nearly all in halides, and a like calculation of neutral oxygen vacancies was 0.8 eV off."}, "notes": ["Charges from +1 to −3 were calculated, in a supercell of 48 atoms whose images lie 11.8 Å apart. There, at one mean-value k-point, away from Γ, VASP relaxed 17 defect structures with PBEsol, and then, with r²SCAN+rVV10, the best at each charge that the defect held. A relaxation stops, often at its first step in the second functional, once it is predicted to gain under 4 meV more in the first or 8 meV in the second, and that gain is counted. One that runs out of steps may have up to 50 meV left. The size correction (after Kumagai and Oba) uses a static permittivity of 7.1 to 7.5 by axis.", "The remaining notes are on the crystal's structure and ground state.", "The gap in r²SCAN+rVV10 is typically 20 to 30% too narrow, by our tests.", "With spin–orbit coupling a gap in r²SCAN+rVV10 is usually too narrow, so it needn't be nearer the real one than the gap without."], "caution": "Some of these results are doubtful; see the notes after them.", "structure": {"cell": {"a": 4.559, "c": 7.426}, "sites": [["Mg", "2b", "1/3", "2/3", 0], ["Te", "2b", "1/3", "2/3", 0.3762]], "relaxed_in": "r²SCAN+rVV10", "starting_structure": "a measured one from the Crystallography Open Database"}, "values": {"host_band_gap_eV": 3.38, "stable_charges": null, "transition_levels": [{"charges": "+1/0", "above_valence_band_eV": null, "below_conduction_band_eV": null}, {"charges": "0/-1", "above_valence_band_eV": null, "below_conduction_band_eV": null}], "formation_energy_with_fermi_level_at_valence_band_top_eV": {"+1": -1.43, "0": null, "-1": 4.06, "-2": 8.12}, "formation_energy_with_fermi_level_in_mid_gap_eV": null, "growth_for_these_energies": {"favours_the_defect": "most", "chemical_potentials_from_elements_at_0_K_eV": {"Al": 0.0, "Mg": -1.14}, "in_equilibrium_with": ["elemental Al", "solid MgAl₂Te₄ (structure by analogy)"]}, "unpaired_electrons": {"+1": 0, "0": 1, "-1": 0}}, "ground_state": {"method": "r²SCAN+rVV10", "program": "our DFT code", "energy_above_hull_meV_per_atom": 0, "magnetic_order": "none"}, "notes_on_the_results": {"notes": ["Aligned by the mean electrostatic potential, HSE06's valence-band top lies 0.27 eV below r²SCAN+rVV10's, and its conduction-band bottom 0.03 eV below r²SCAN+rVV10's, whose gap is 3.14 eV with the supercell's settings. These values leave out spin–orbit coupling, which narrows the ground state's gap by 0.26 eV. Unless it is said below, a deep level stays put while those edges move, so its depth changes by that edge's shift.", "The charges' crossing (+1/−1) lies 2.74 eV above the valence-band top.", "At a charge of +1, it has 4 Te at 2.65 Å, where Mg had 4 Te at 2.79 Å. At a charge of −1, it has 3 Te at 2.81 to 2.87 Å and 2 Mg at 3.08 Å, where Mg had 4 Te at 2.79 Å, and lies 2.0 Å off the site. At a charge of 0 the defect has the localised electron. 35% of its orbital is on one Al, with 53% in all on four Te nearby. The Al's 4 bonds to Te, of 2.65 Å, lengthen by between 0.15 and 0.17 Å.", "The following capture's numbers are only for information, and aren't settled, since the energy of one of its two charges isn't. At a charge of 0 the defect can capture a hole from the valence-band top, which frees 2.43 eV. The atoms then move, by 4.2 amu^½ Å in mass-weighted distance, and give 0.51 eV to phonons, so the emission peaks at 1.92 eV. Of that relaxation, 0.10 eV is the correction for the cell's size, mostly for the ions' polarisation beyond it. The motion and its forces are only those within the cell. By the forces that set off that motion, the phonons' mean energy is 20 meV, and so the Huang–Rhys factor is 26. That makes the band 0.24 eV wide at half its height in the cold, and 0.39 eV at 300 K. The two states' parabolas cross 1.8 eV up, which is the classical barrier to capture without light. Any error in HSE06's gap passes into these energies.", "At a charge of 0 the electron is loosely trapped. In our tests such ones came out up to 1.1 eV deeper than in HSE06, so that charge's energy and levels aren't settled. That charge may be the lowest in mid-gap, so the energy there isn't settled.", "These numbers aren't settled, and are only for information. The charges that came out stable are +1, 0 and −1. With the Fermi level at the valence-band top, the formation energy came out at 1.00 eV at a charge of 0. A localised carrier's energy is from an orbital of the distorted cell without it, and moves with its band edge from r²SCAN to HSE06. Counted from the valence-band top, the runs put the level (+1/0) at 2.43 eV and the level (0/−1) at 3.06 eV. In mid-gap the formation energy came out at 0.26 eV.", "With the Fermi level at the valence-band top, the formation energy is 12.43 eV at a charge of −3. By these runs that charge is never stable, and in a larger cell the defect may not keep it.", "With the Fermi level less than 1.43 eV above the valence-band top its energy is below zero, so it would form until it had pushed the Fermi level back.", "At a charge of −1 it has moved so far that it is really an interstitial beside a vacancy. Only the nearest neighbours are listed, so longer bonds may be left out. HSE06 often makes so wide a gap too narrow, by a few tenths of an eV or, in the widest, by over 2 eV, so levels may lie further from one edge or both than is given, and one just inside the true gap may be missed. The edges' error also passes into the formation energies of charged states, and of those with a shallow or localised carrier."]}, "run_times": {"this_property": ["Our DFT code, r²SCAN single point, 2 runs (4 atoms): 2 s (75 k-points) and 3 s (320 k-points) on 4 vCPUs (AMD EPYC).", "Our DFT code, r²SCAN single point with band energies, 3 runs (4 atoms): from 2 s (75 k-points, bands at 3 k-points) to 5 s (75 k-points, bands at 60 k-points) on 4 vCPUs (AMD EPYC), summing to 10 s.", "Our DFT code, HSE06 single point with band energies (4 atoms, 48 k-points, bands at 3 k-points): 14 s on 16 vCPUs (Intel Xeon).", "Our DFT code, r²SCAN DFPT Γ-point phonons, permittivity and Born charges with their ground state (4 atoms, 75 k-points, 600-point k-mesh for the field's response in a reduced basis): 68 s on 4 vCPUs (AMD EPYC).", "pydefect, finite-size charge corrections, 24 runs: 2 to 3 s each on 4 vCPUs, summing to 52 s.", "Its runs, timed or not, include those on the perfect crystal, and any on an element, but not those behind its hull of competing phases."]}}